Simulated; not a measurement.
{"formula": "Ag2CdGeS4", "space_group": "Pmn2_1", "property": "barrier to an ion's migration", "of": {"ion": "Ag", "charge": 1, "mechanism": "vacancy", "path": "the easiest"}, "method": {"name": "r²SCAN in a supercell, on paths from nudged elastic bands in the learned potential PET-MAD", "program": "The DFT code, with UPET 0.3.1 and ASE 3.30 for the paths", "known_error": "For vacancies of singly charged cations in eleven crystals in our tests, plain r²SCAN missed measured barriers by 0.1 eV on average, and at worst by 0.3 eV."}, "notes": ["The barrier is the least energy, above the lowest form of one isolated vacancy, at which the hops that were found join into an endless path. The energy to make the vacancy, its binding to other defects, and zero-point motion are left out.", "The supercell has 64 atoms and repeats every 12.5 Å, with the crystal's lattice held. The vacancy is made by removing Ag⁺, against a uniform background charge, so no polaron goes with it.", "The potential's own values, the neighbours at the saddle and the size corrections come from structures that the learned potential PET-MAD relaxed and DFT didn't. The potential was trained on r²SCAN, and has no notion of charge.", "Each energy has its own size correction, for the strain between the defect and its periodic copies, which the potential finds in a cell of 256 atoms.", "Fixed settings of the search for hops, unless a run says otherwise: BFGS relaxes the defect's forms to 0.015 eV/Å or for 150 steps, whichever comes first. A band starts with 5 to 9 images between its ends, and has springs of 1 eV/Å² and the improved tangent. FIRE moves it to 0.3 eV/Å or for 25 steps, and then, with its top image climbing and looser limits for the others, to 0.04 eV/Å or for 80 steps. A band that passes a resting place is split there. A top image that hasn't settled is then moved on its own, by BFGS. A hop is given up if its ends relax to other places, if over 0.12 eV/Å is left on its top image, or if an atom jumps over 2.2 Å between images. In a larger cell BFGS relaxes each form and saddle to 0.01 eV/Å or for 110 steps, with a saddle kept from moving along its band. Any band still running 120 minutes into the search is stopped, and so is any relaxation at 180 minutes.", "Fixed settings of DFT's correction of a hop: it takes up to 10 quasi-Newton steps, which start from the potential's force constants and move no atom over 0.2 Å. They end once the next is predicted to change the energy by under 0.02 eV, or 0.06 after the last that is allowed, and that change is added. A saddle whose first forces reach 0.15 eV/Å (rms) is also tested by a step off it, if any step is left.", "The remaining notes are on the crystal's structure and ground state.", "r²SCAN puts Cu's and Ag's filled d levels too high, so such a compound's gap is typically 0.6 to 1.1 eV too narrow, and can close."], "caution": "Some of these results are doubtful; see the notes after them.", "structure": {"cell": {"a": 7.79, "b": 7.096, "c": 6.656}, "sites": [["Ag", "4b", 0.242, 0.1725, 0], ["Cd", "2a", 0, 0.3583, 0.4812], ["Ge", "2a", 0, 0.6734, 0.9847], ["S", "2a", 0, 0.3809, 0.8657], ["S", "2a", 0, 0.68, 0.319], ["S", "4b", 0.2317, 0.8308, 0.8778]], "relaxed_in": "r²SCAN", "starting_structure": "a calculated one from the Materials Project"}, "values": {"barrier_eV": 0.54, "path_crosses_the_crystal": "along a", "hops_calculated_in_DFT": [{"between": "two Ag sites", "length_Å": 4.02, "direction": "along a", "saddle_above_the_lowest_form_eV": 0.49}, {"between": "two Ag sites", "length_Å": 3.77, "direction": "along a", "saddle_above_the_lowest_form_eV": 0.54}, {"between": "two Ag sites", "length_Å": 4.13, "saddle_above_the_lowest_form_eV": 0.59}], "neighbours_of_the_moving_ion": {"at_the_limiting_saddle": "3 S at 2.44 to 2.75 Å, 2 more S at 3.01 Å and 1 Ge at 3.15 Å", "nearest_other_atom_there": "Cd at 3.41 Å", "nearest_S_there_had_they_not_moved": "2.33 to 2.84 Å", "nearest_S_when_it_is_on_its_lattice_site": "4 at 2.52 to 2.57 Å"}, "size_correction_in_the_barrier_eV": -0.03, "by_the_learned_potential_alone": {"barrier_eV": 0.56, "energies_along_the_limiting_hop_without_size_correction_eV": [0.01, 0.09, 0.29, 0.5, 0.59, 0.5, 0.29, 0.09, 0.01], "limiting_hop_bows_by_Å": 0.7}}, "ground_state": {"method": "r²SCAN", "program": "dft", "energy_above_hull_meV_per_atom": 0, "magnetic_order": "none"}, "notes_on_the_results": {"notes": ["For the lowest vacancy, the limiting saddle and the other saddles, DFT's energy is that of a structure which the potential relaxed and DFT didn't, since DFT's forces on it were already small.", "On the potential's vacancy and saddle, r²SCAN found forces of 0.04 eV/Å (rms), so small that the energy to be gained by relaxing was only estimated.", "By the potential alone, on structures that it relaxed and with its size corrections, joining hops into one network in the ac plane takes no more than its own easiest path.", "Joining hops into one network in all three directions takes 1.19 eV, by a calculation that rests partly on structures which only the potential relaxed. The search tries no hop longer than 6.3 Å, and the 1.19 eV hop is nearly that long, so it may have missed a lower path.", "In the supercell the potential has 0.56 eV for the saddle that limits its own easiest path, and on the same structures, with no atom moved, a second potential, PET-OMat, has 0.55 eV.", "The search follows a limited number of forms and hops, and can miss a lower path. Of 6 candidate hops, all were followed to a saddle."]}, "run_times": {"this_property": ["The learned potential PET-MAD, relaxations and nudged elastic bands for a vacancy's hops (63 atoms, at least 6 paths, minima and saddles relaxed again with 255 atoms): 2.0 min on 16 vCPUs (Intel Xeon).", "The learned potential PET-MAD, finite-difference Hessian to precondition DFT's steps, 4 runs (63 atoms): 48 to 62 s each on 4 vCPUs (AMD EPYC), summing to 3.7 min.", "r²SCAN single point, 4 runs (63 atoms, 1 k-point, charged cell): 36 to 50 s each on 4 vCPUs (Intel Xeon), summing to 2.9 min.", "Together these used 58 vCPU-minutes."]}}